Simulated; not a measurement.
{"formula": "La6MgGe2", "space_group": "Immm", "property": "orbital make-up of the electronic states", "method": {"name": "r²SCAN, with Löwdin's projections of the states", "program": "our DFT code", "known_error": "In our tests on 61 crystals, our DFT code and VASP agreed within 0.05 eV on a centre and 1 point on a share nine times in ten, but another choice of orbitals often changes a share by 10 to 60% of itself, and typically moves a centre by 0.1 eV, or by 0.3 for an early metal's d and 0.7 for a metal's p."}, "notes": ["Our DFT code projects the states on free atoms' orbitals, made orthogonal by Löwdin's method, and our own script averages over energy, so counts and shares are approximate."], "caution": "The crystal's structure or ground state is in some doubt; see the notes after the results.", "values": {"filled_shells": null, "shares_at_the_fermi_level_percent": null}, "structure": {"cell": {"a": 10.323, "b": 10.533, "c": 10.777}, "sites": [["La", "8l", 0, 0.2008, 0.2568], ["La", "8m", 0.3036, 0, 0.3329], ["La", "8n", 0.2752, 0.173, 0], ["Mg", "2a", 0, 0, 0], ["Mg", "2c", 0.5, 0.5, 0], ["Ge", "4g", 0, 0.3289, 0], ["Ge", "4j", 0.5, 0, 0.1179]], "relaxed_in": "r²SCAN", "starting_structure": "a calculated one from the Alexandria database"}, "ground_state": {"method": "r²SCAN", "program": "our DFT code", "energy_above_hull_meV_per_atom": 60, "magnetic_order": "ferromagnetic"}, "notes_on_the_results": {"notes": ["A run for this analysis departs from the ground state's: a moment differs by 0.38 μB. So one of the two isn't converged, or they are in different states. For that reason its figures, which follow, don't count as the crystal's values. Filled states per atom, of the shells that this analysis covers, with their centre, and in brackets their mean energies around the 10% and the 90% mark: La 5d, 2.2 electrons at −1.15 eV (−3.64 to −0.16); La 4f, 0.1 electrons at −0.93 eV (−2.89 to −0.12); Ge 4s, 1.4 electrons at −7.99 eV (−9.40 to −6.33); Ge 4p, 2.9 electrons at −1.96 eV (−3.14 to −0.73). Energies are from the Fermi level, and states are counted down to −12 eV, or −17 for La 5d, Ge 4s and Ge 4p. A shell may have gaps between its marks, and a little weight in a distant band can pull either one far out. The d shell of La is wide enough to take in part of its neighbours' states, so its count can be too high. The f shell of La is empty in the free atom, so what is counted in it is mixed in from other states, and depends much on the projection.", "A run for this analysis departs from the ground state's: a moment differs by 0.38 μB. So one of the two isn't converged, or they are in different states. For that reason its figures, which follow, don't count as the crystal's values. States at the Fermi level, per eV and per atom of each element: La 5d 0.931, La 4f 0.074, Ge 4s 0.012 and Ge 4p 0.214. So the states there are 75% La 5d, 6% La 4f, 6% Ge 4p and 13% in other orbitals. The d shell of La is wide enough to take in part of its neighbours' states, so its share can be too high. The f shell of La is empty in the free atom, so its share depends much on the projection. All the states, of both spins, per eV and atom: 0.826 at the Fermi level. Below it they average 1.208 over 0.3 eV and 0.977 over 1.5 eV, and above it 0.979 and 1.287. Within 1.5 eV of the Fermi level, and averaged over about 0.1 eV, that density is highest (2.20) at the upper end of that range. It is lowest (0.70) at −1.20 eV.", "The remaining notes are on the crystal's structure and ground state.", "DFT often gives a metal weak moments that the real one lacks, so this one's may not be real."]}, "run_times": {"this_property": ["Our DFT code, r²SCAN single point with density of states, 4 runs (18 atoms, 9×9×9 k-mesh for the density of states, spin-polarised): from 5.0 min (5×5×5 k-mesh) to 10 min (8×8×8 k-mesh) on 16 vCPUs (AMD EPYC), summing to 30 min."]}}